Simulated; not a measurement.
{"step": "H in the O vacancy → the vacancy + H on a nearby anion, in a cell of charge +1", "site": "a vacancy of O", "place": "5.0 Å into the amorphous Al₂SiO₅ from interface 1, the Ga face, (0001), of GaN under Al₂SiO₅", "stack": "Al₂SiO₅ on GaN(0001)", "series": ["the reactions of one O vacancy (at O248, a vacancy of O) in a stack of Al₂SiO₅ on GaN(0001), by the reagent", "the step H in the O vacancy → the vacancy + H on a nearby anion, in a cell of charge +1, at the O vacancy of amorphous Al₂SiO₅ in a stack of Al₂SiO₅ on GaN(0001), by its depth at interface 1, the Ga face, (0001), of GaN under Al₂SiO₅"], "model": "The clean cell has 275 atoms and is 11.5 × 11.5 Å in the plane. It repeats 13 Å of GaN and 11 Å of amorphous Al₂SiO₅, with no vacuum. The cell is a periodic stack of 13 Å of GaN(0001), at its own r²SCAN lattice in the plane, and 11 Å of amorphous Al₂SiO₅, of about 2.8 g/cm³. The channel's two faces have 14 Ga–O, 7 N–Al, 5 N–Si, 3 N–H and 1 Ga–H bonds. The film has just enough oxygen to close every shell. The learned potentials NEP89 and PET-MAD melted the film and cooled it over about 110 ps, with restraints that kept the faces' chosen bonds, the layers and a small dipole, and kept it from crystallising. It was chosen from several such quenches for a clean gap and a weak field in the channel, in r²SCAN. r²SCAN made and undid 12 defects in it, to let it settle, and relaxed its atoms and its period. A real interface has many local structures, and this is only one model.", "method": "Plane-wave PAW DFT in our DFT code, with waves that fade out about a cutoff of 510 eV and end at 561, the one k-point (¼, ¼, ¼) and 0.01 eV of Gaussian smearing. A model of springs sketched routes for this step, with its possible partners and the sides from which they meet. A learned potential followed those, and proposed 4 routes. The meta-GGA r²SCAN took a single point at each one's top, and relaxed the ends of each, with all atoms free in a fixed lattice. It ran a climbing-image nudged elastic band of five inner images on 2 of them, and the one with about the lowest top is given, with a preference for the named bonds and for low ends. The screened hybrid HSE06 then relaxed that route's ends and band again. The values in the double range-separated hybrid HISS are single points on HSE06's structures. A charge's periodic images are removed by this study's own solution of Komsa and Pasquarello's model for layered dielectrics. A band edge is the bulk's in the same functional, lined up by the potential in its layer. Every functional's start, top and end were solved with a search for lower electronic states. This is one step at one site of one model, and another mechanism can be lower. The energies have no vibrations, tunnelling or temperature.", "known_errors": "Against 10 measured activation energies of H₂'s reaction with dangling bonds and of the H's loss, with zero-point terms, HSE06 was 0.35 eV off on average (16% of their size). That missed our marks, but beat predicting no change between like cases. The others' mean misses were: HISS 0.36 eV (17%), r²SCAN 0.39 eV (18%). At the Si and Ge of a channel, its barriers counted from H₂ in the gas were on average 0.33 eV too low (21%), and its energies to free an H atom 0.48 eV too high (18%). Some of the measured barriers count from H₂ dissolved in the oxide, which could move that first error by 0.1 eV (6%) either way. Those are all in Si, SiGe, SiC or SiO₂, and no other material's, passivant's or step's energy was checked. In 162 cases drawn at random, a wider search from another seed found a top over 0.1 eV lower in r²SCAN for 11, by up to 1.05 eV (65% of its barrier). In 124 cases, VASP's r²SCAN barrier on the same structures differed by 0.01 eV on average (0.9%).", "notes": ["In r²SCAN another route's end, with the products placed otherwise, lies 0.64 eV under this one's, so the barrier from there is that much higher.", "The two paths differ in whether Al184–O251 changes, so some of the functionals' spread may come from that."], "conventions": "The reaction energy is the end's less the start's. Each is this route's own local minimum, with the reactants or the products side by side, and their lowest form can lie well under it. Atoms keep their numbers in the clean stack, but for added ones and the site's own H, which follow those, and z runs across the layers. Each near atom is given in one periodic image, so a bond may cross the cell's edge. An IAO charge is an atom's charge in our DFT code's intrinsic atomic orbitals. This thin cell's gap is wider than the bulk's, so it can hold a carrier on atoms that it would leave in a thick layer.", "bonds_in_HSE06": {"broken": ["O171–Al174", "Al174–O250", "Si199–H276", "Al232–O263", "O244–Al271"], "formed": ["Al174–O197", "Si199–Al271", "O202–H276", "Al232–O270"]}, "barrier_eV": {"HSE06": 2.39, "HISS": 2.65, "r²SCAN": 2.49}, "reverse_barrier_eV": {"HSE06": 0.45, "HISS": 0.59, "r²SCAN": 0.39}, "reaction_energy_eV": {"HSE06": 1.95, "HISS": 2.06, "r²SCAN": 2.09}, "agreement_of_the_functionals": {"spread_of_the_barrier": "0.26 eV, or 11% of HSE06's barrier", "all_give_the_reaction_energy_one_sign": true}, "paths": {"HSE06": {"distance_along_it_angstrom": [0.0, 1.29, 2.36, 3.56, 4.65, 5.74, 7.2], "uncorrected_energy_eV": [0.0, 0.17, 0.57, 2.03, 2.4, 2.25, 1.96], "lengths_angstrom": {"O171–Al174": [2.05, 3.09, 3.46, 3.45, 3.31, 3.31, 3.29], "Al174–O197": [3.32, 2.08, 1.91, 1.87, 1.84, 1.81, 1.82], "Al174–O250": [2.06, 2.79, 3.2, 3.27, 2.94, 2.89, 2.79], "Si199–Al271": [3.97, 3.9, 3.65, 3.81, 3.71, 3.47, 2.55], "Si199–H276": [1.51, 1.47, 1.51, 2.49, 2.59, 3.02, 3.26], "O202–H276": [2.85, 2.8, 2.13, 1.0, 1.0, 0.99, 0.97], "Al232–O263": [1.83, 1.86, 1.84, 1.83, 2.27, 3.18, 3.06], "Al232–O270": [3.06, 2.9, 3.1, 3.14, 2.23, 1.85, 1.85], "O244–Al271": [2.01, 2.02, 2.0, 1.9, 1.94, 2.3, 3.19], "Al271–H276": [3.27, 3.1, 2.74, 2.49, 2.48, 2.56, 2.57]}}, "r²SCAN": {"distance_along_it_angstrom": [0.0, 1.31, 2.33, 3.5, 4.52, 5.6, 6.98], "uncorrected_energy_eV": [0.0, 0.25, 0.48, 2.21, 2.49, 2.4, 2.11], "lengths_angstrom": {"O171–Al174": [2.08, 3.05, 3.42, 3.43, 3.3, 3.31, 3.28], "Al174–O197": [3.35, 2.16, 1.92, 1.87, 1.85, 1.81, 1.83], "Al174–O250": [2.07, 2.67, 3.17, 3.23, 2.93, 2.88, 2.81], "Al184–O251": [2.38, 2.15, 2.09, 2.09, 2.06, 2.06, 2.04], "Si199–Al271": [3.96, 3.89, 3.67, 3.76, 3.71, 3.4, 2.56], "Si199–H276": [1.52, 1.48, 1.49, 2.39, 2.56, 2.98, 3.28], "O202–H276": [2.85, 2.8, 2.23, 1.03, 1.01, 0.99, 0.98], "Al232–O263": [1.83, 1.86, 1.85, 1.84, 2.25, 3.11, 3.02], "Al232–O270": [3.05, 2.83, 3.04, 3.06, 2.22, 1.86, 1.85], "O244–Al271": [2.0, 2.01, 2.01, 1.91, 1.93, 2.31, 3.18], "Al271–H276": [3.28, 3.09, 2.78, 2.45, 2.47, 2.56, 2.59]}}}, "hydrogen's_vibrations_in_r²SCAN": {"moving_atoms_with_all_others_held": ["H276"], "harmonic_modes_per_cm": {"start": [876, 1011, 1995], "top": [842, 1111, 2810], "end": [760, 909, 3502]}, "note": "The top's unstable mode needs atoms that are held here, so it isn't among these, and the top's zero-point term keeps a mode too many.", "zero_point_energy_to_add_eV": {"barrier": {"H": 0.055, "D": 0.039}, "reverse_barrier": {"H": -0.025, "D": -0.018}, "reaction_energy": {"H": 0.08, "D": 0.057}}}, "rates": {"about": "Estimates as (kT/h) exp(−barrier/kT), with any zero-point term above, and with no entropy or tunnelling. They are for atoms that already lie as at that end, so the supply of a reactant isn't in them. A barrier under 0.15 eV has none, nor has a path with no top between its ends, or an end that is held or that lies over a dip. The isotope ratio is from the harmonic partition functions of the modes above. An error of 0.1 eV is a factor of 18 at 125 °C, and of 6 at 400 °C.", "forward at 125 °C": {"log10_per_second": {"HSE06": -18.0, "HISS": -21.3, "r²SCAN": -19.3}, "spread_in_decades": 3.3, "rate_over_that_with_D_for_every_moving_H": 0.6}, "forward at 400 °C": {"log10_per_second": {"HSE06": -5.2, "HISS": -7.1, "r²SCAN": -5.9}, "spread_in_decades": 1.9, "rate_over_that_with_D_for_every_moving_H": 0.8}, "reverse at 125 °C": {"log10_per_second": {"HSE06": 7.5, "HISS": 5.8, "r²SCAN": 8.3}, "spread_in_decades": 2.5, "rate_over_that_with_D_for_every_moving_H": 1.3}, "reverse at 400 °C": {"log10_per_second": {"HSE06": 10.0, "HISS": 8.9, "r²SCAN": 10.4}, "spread_in_decades": 1.5, "rate_over_that_with_D_for_every_moving_H": 1.2}}, "electrons_in_HSE06": {"gap of GaN, eV": 3.21, "start": {"iao_charges": {"H276": -0.22, "Si199": 1.6, "Al222": 1.36, "Al271": 1.38, "O202": -0.91}}, "top": {"iao_charges": {"H276": 0.38, "Si199": 1.01, "Al222": 1.28, "Al271": 1.38, "O202": -0.75}, "localised orbitals over the valence edge of GaN": [{"eV": 0.78, "spin": "both", "filling": 1.0, "largest_shares": {"Si199": 0.42, "O225": 0.13, "H276": 0.12}}]}, "end": {"iao_charges": {"H276": 0.43, "Si199": 1.17, "Al222": 1.34, "Al271": 1.11, "O202": -0.76}, "localised orbitals over the valence edge of GaN": [{"eV": -0.13, "spin": "both", "filling": 1.0, "largest_shares": {"Si199": 0.36, "Al271": 0.16, "O225": 0.12, "O266": 0.07}}]}}, "ends_in_HSE06": {"start": [{"atom": "H276", "bonds_angstrom": {"Si199": 1.515}}, {"atom": "Si199", "bonds_angstrom": {"H276": 1.515, "O197": 1.555, "O225": 1.591, "O266": 1.669}, "bond_angles_degrees": [101.8, 105.6, 109.0, 111.2, 111.3, 116.8]}, {"atom": "Al222", "bonds_angstrom": {"O263": 1.773, "O216": 1.796, "O267": 1.844, "O219": 1.852}, "bond_angles_degrees": [81.8, 95.3, 99.3, 104.1, 129.8, 131.7]}, {"atom": "Al271", "bonds_angstrom": {"O214": 1.754, "O202": 1.862, "O254": 1.908, "O240": 1.941, "O244": 2.011}}, {"atom": "O202", "bonds_angstrom": {"Al234": 1.765, "Al223": 1.787, "Al271": 1.862}, "bond_angles_degrees": [98.6, 99.8, 147.3]}], "end": [{"atom": "H276", "bonds_angstrom": {"O202": 0.972}}, {"atom": "Si199", "bonds_angstrom": {"O225": 1.6, "O266": 1.721, "O197": 1.74, "Al271": 2.55}, "bond_angles_degrees": [88.5, 91.0, 101.1, 102.9, 103.3, 151.4]}, {"atom": "Al222", "bonds_angstrom": {"O263": 1.704, "O219": 1.815, "O216": 1.841, "O267": 1.883}, "bond_angles_degrees": [81.6, 92.5, 106.1, 114.7, 114.9, 132.9]}, {"atom": "Al271", "bonds_angstrom": {"O214": 1.72, "O254": 1.916, "O240": 1.922, "O202": 2.117, "Si199": 2.55}}, {"atom": "O202", "bonds_angstrom": {"H276": 0.972, "Al223": 1.85, "Al234": 1.972, "Al271": 2.117}, "bond_angles_degrees": [87.6, 94.2, 94.7, 106.6, 116.7, 146.3]}]}, "near_atoms_in_HSE06_angstrom": {"start": {"H276": [0.34, 1.46, -0.91], "O202": [-0.13, -1.17, 0.07], "Al234": [-1.77, -1.17, -0.6], "Al223": [0.97, -1.77, 1.33], "O263": [-2.2, 0.66, -0.58], "Al271": [0.79, -1.73, -1.45], "Si199": [1.66, 2.13, -1.23], "O254": [2.11, -1.98, -0.1], "O233": [2.1, -0.33, 2.08], "O240": [-1.02, -1.83, -2.15], "O266": [2.74, 1.22, -0.33], "Al222": [-1.63, 2.26, -1.09], "O214": [1.41, -0.66, -2.7], "O274": [1.18, 2.42, 1.79], "O217": [-1.48, 0.42, -3.19], "O187": [-2.43, -2.71, 0.35], "O216": [-0.97, 3.61, -0.1], "O236": [0.42, -3.52, 1.45], "Al208": [0.59, 3.73, 0.78], "O225": [1.68, 3.58, -0.57], "O197": [1.99, 2.05, -2.74], "O267": [-0.96, 2.87, -2.69], "O171": [4.4, -0.65, 0.42], "O244": [1.43, -3.1, -2.78], "Al174": [4.47, 1.0, -0.8], "Si272": [1.95, -1.77, -3.71], "Al232": [-3.88, 0.46, -1.27], "O250": [-5.12, 1.03, 0.02], "O270": [4.74, 0.45, -2.37]}, "top, those over 0.1 Å from the start": {"H276": [0.0, 0.0, 0.0], "O202": [-0.22, -0.96, 0.15], "Al234": [-1.96, -1.11, -0.68], "O263": [-2.31, 0.61, -0.63], "Si199": [1.38, 1.86, -1.17], "O254": [1.99, -2.0, -0.11], "O233": [1.95, -0.35, 2.09], "Al222": [-1.74, 2.19, -1.1], "O216": [-1.06, 3.55, -0.09], "O236": [0.34, -3.52, 1.31], "O225": [1.55, 3.4, -0.66], "O197": [2.47, 1.84, -2.56], "O171": [4.26, -0.88, 0.75], "Al174": [3.96, 1.51, -1.52], "Al232": [-4.42, 0.34, -1.44], "O270": [5.01, 0.37, -2.33]}, "end, those over 0.1 Å from the start": {"H276": [-0.53, 0.02, 0.82], "O202": [-0.38, -0.9, 0.53], "Al234": [-2.02, -1.01, -0.56], "Al223": [0.93, -1.84, 1.44], "O263": [-2.04, 0.72, -0.39], "Al271": [0.71, -0.8, -1.28], "Si199": [1.46, 1.63, -1.2], "O254": [1.89, -1.77, -0.11], "O233": [2.0, -0.34, 2.15], "O240": [-0.94, -1.53, -1.93], "O266": [2.84, 1.21, -0.25], "Al222": [-1.92, 2.25, -1.14], "O214": [1.48, -0.69, -2.81], "O187": [-2.54, -2.64, 0.28], "O216": [-1.2, 3.57, -0.07], "O236": [0.4, -3.56, 1.34], "Al208": [0.41, 3.6, 0.71], "O225": [1.24, 3.15, -0.76], "O197": [2.52, 1.77, -2.57], "O171": [4.25, -0.87, 0.67], "O244": [1.41, -3.23, -3.23], "Al174": [4.0, 1.55, -1.53], "Si272": [1.95, -1.83, -3.8], "Al232": [-4.82, 0.25, -1.57], "O250": [-5.22, 1.02, 0.03], "O270": [4.98, 0.31, -2.34]}}, "other_routes_in_r²SCAN": ["Its top lies 0.72 eV over the given one's."], "run_times": ["r²SCAN relaxation in our DFT code (275 atoms): 123 s on 16 vCPUs (AMD EPYC).", "r²SCAN single point with a search for lower states in our DFT code, 4 runs (275 atoms): 134 to 251 s each on 16 vCPUs (AMD EPYC).", "sketches of the reaction's routes from a model of springs: 6 s on 2 vCPUs (AMD EPYC).", "searches for saddles and their ends with a learned potential, and not DFT (275 atoms): 44 s on one shared H100.", "r²SCAN single point in our DFT code, 4 runs (275 atoms): 58 to 74 s each on 16 vCPUs (AMD EPYC).", "r²SCAN relaxation of a reaction's end in our DFT code, 8 runs (275 atoms): 116 to 240 s each on 16 vCPUs (AMD EPYC).", "r²SCAN elastic band in our DFT code, 2 runs (275 atoms): 1,179 to 1,507 s each on 16 vCPUs (AMD EPYC).", "HSE06 relaxation in our DFT code (275 atoms): 426 s on 16 vCPUs (AMD EPYC).", "HSE06 single point with a search for lower states in our DFT code, 3 runs (275 atoms): 36 to 43 s each on one H200.", "HSE06 relaxation of a reaction's end in our DFT code (275 atoms): 19 s on one H100.", "HSE06 relaxation of a reaction's end in our DFT code (275 atoms): 430 s on 16 vCPUs (AMD EPYC).", "HSE06 elastic band in our DFT code (275 atoms): 115 s on one H200.", "HSE06 single point with a search for lower states in our DFT code (275 atoms): 40 s on one H100.", "HISS single point with a search for lower states in our DFT code, 2 runs (275 atoms): 52 to 68 s each on one H200.", "HISS single point with a search for lower states in our DFT code, 2 runs (275 atoms): 70 to 75 s each on one H100.", "r²SCAN displacements of hydrogen in our DFT code, 3 runs (275 atoms): 274 to 310 s each on 16 vCPUs (AMD EPYC)."]}